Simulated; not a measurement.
{"formula": "Li4NiSeO6", "space_group": "C2", "property": "magnetic ground state among collinear orders", "method": {"name": "r²SCAN+U (U = 2.4 eV on Ni)", "program": "dft", "known_error": "On oxides and halides with a U in our tests, it told rightly whether a magnet has a net moment or is an antiferromagnet in 158 of 184, missed measured ordered moments by 0.3 μB on average, and gave an order to 10 of 11 that really have none. Its competing phases and elements may have used any of our builds. Put on one zero, their energies agreed within 0.13 meV per atom in nine of ten, but about one magnetic run in fifty ended in another state."}, "notes": ["The moments are spins alone, and a site's is that within a sphere whose radius is about 0.4 of its atom's shortest bond.", "A label such as O1 counts that element's sites, in the structure's order.", "In our tests on oxides of divalent Mn or Ni, the gap in r²SCAN with a U was mostly too narrow, by up to 1.8 eV."], "caution": "Some of these results are doubtful; see the notes after them.", "structure": {"cell": {"a": 5.028, "b": 8.695, "c": 5.001, "beta": 110.12}, "sites": [["Li", "2a", 0, 0, 0], ["Li", "2a", 0, 0.3336, 0], ["Li", "2a", 0, 0.6549, 0], ["Li", "2b", 0, 0.1638, 0.5], ["Ni", "2b", 0, 0.8296, 0.5], ["Se", "2b", 0, 0.4963, 0.5], ["O", "4c", 0.2189, 0.6457, 0.7275], ["O", "4c", 0.2216, 0.4948, 0.2829], ["O", "4c", 0.2263, 0.3503, 0.727]], "relaxed_in": "r²SCAN+U (U = 2.4 eV on Ni)", "starting_structure": "a calculated one from the Open Quantum Materials Database"}, "values": {"magnetic_order": "ferromagnetic", "kind_of_order_is_decided_in_this_method": false, "net_moment_μB_per_formula_unit": 2.0, "magnetisation_T": 0.23, "site_moments_μB": {"Ni": 1.68, "O1": 0.05, "O2": 0.05, "O3": 0.05}, "list_of_orders": [{"order": "spins opposed in all of the Ni–Ni pairs at 5.00 Å, 2/3 at 5.02 Å and all at 5.74 Å", "energy_meV_per_magnetic_atom": -0.2}, {"order": "spins opposed in none of the Ni–Ni pairs at 5.00 Å, 2/3 at 5.02 Å and all at 5.74 Å", "energy_meV_per_magnetic_atom": -0.2}, {"order": "spins opposed in none of the Ni–Ni pairs at 5.00 Å, 2/3 at 5.02 Å and none at 5.74 Å", "energy_meV_per_magnetic_atom": -0.1}, {"order": "spins opposed in all of the Ni–Ni pairs at 5.00 Å, 2/3 at 5.02 Å and none at 5.74 Å", "energy_meV_per_magnetic_atom": -0.1}, {"order": "parallel spins", "energy_meV_per_magnetic_atom": 0}]}, "ground_state": {"method": "r²SCAN+U", "program": "dft", "energy_above_hull_meV_per_atom": 0}, "notes_on_the_results": {"notes": ["By their coarse meshes of k-points, the list's energies can be several meV off.", "The lowest orders that were compared lie within 1 meV per magnetic atom of each other, so in this method the crystal would order only below about 10 K, if at all, unless other pairs of spins couple more strongly.", "The magnetic order is undecided, since the lowest states are too close to rank with confidence. One of them has opposed spins and no net moment, and the values are for another.", "No state is clearly lower than this one, of those found from seven collinear starts. The list's distances and energies, per Ni, are from rougher runs with fewer k-points, on the structure relaxed from parallel spins. With the full k-points, and relaxed only where that promised a gain, the best other state lies 0.2 meV per Ni lower. That is so slight that parallel spins are shown by convention. In the rougher runs, an opposed order at −0.2 meV per Ni has a gap in r²SCAN+U that is 0.10 eV wider than parallel spins'. The list leaves out further states, from −0.1 up."]}}